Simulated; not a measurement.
{"formula": "Ba2ZnTeO6", "space_group": "R-3m", "property": "electronic permittivity and Born charges", "method": {"name": "HSE06 perturbation theory, with the ions held, on the structure from r²SCAN", "program": "dft", "known_error": "In our tests of HSE06 on 19 crystals without moments, the electronic permittivity was typically 2% from the measured one, and at worst 35% too low."}, "notes": ["The indices and the reflectance, at normal incidence, hold well below the gap and above the vibrations, and the polarisability is by Clausius and Mossotti's relation. A single permittivity is a mean over directions, and the single index and the reflectance follow from the mean electronic permittivity. The principal indices are listed lowest first, and the birefringence is their spread.", "Tensors have x along a and y in the plane of a and b, and a Born tensor is that of the atom at its site's listed position, with a row for each direction of the field. An element's sites are numbered in the structure's order.", "The values leave out spin–orbit coupling.", "The remaining notes are on the crystal's structure and ground state.", "The gap in r²SCAN is typically 20 to 30% too narrow, by our tests."], "caution": "Some of these results are doubtful; see the notes after them.", "structure": {"cell": {"a": 5.835, "c": 28.715}, "sites": [["Ba", "6c", 0, 0, 0.1276], ["Ba", "6c", 0, 0, 0.2812], ["Zn", "6c", 0, 0, 0.4032], ["Te", "3a", 0, 0, 0], ["Te", "3b", 0, 0, 0.5], ["O", "18h", 0.1531, 0.8469, 0.4598], ["O", "18h", 0.1553, 0.8447, 0.0391]], "relaxed_in": "r²SCAN", "starting_structure": "a calculated one from the Materials Cloud three-dimensional crystals database, as copied in the data set Massive Atomic Diversity"}, "values": {"electronic_permittivity": 3.75, "refractive_index": 1.94, "principal_refractive_indices": [1.932, 1.932, 1.948], "birefringence": 0.016, "reflectance_below_the_gap": 0.102, "electronic_polarisability_Å3_per_formula_unit": 16.1, "electronic_permittivity_tensor": [[3.73, 0, 0], [0, 3.73, 0], [0, 0, 3.8]], "born_charges_e": [{"site": "Ba1", "mean": 2.75, "tensor": [[2.8, 0, 0], [0, 2.8, 0], [0, 0, 2.66]]}, {"site": "Ba2", "mean": 2.89, "tensor": [[2.96, 0, 0], [0, 2.96, 0], [0, 0, 2.76]]}, {"site": "Zn", "mean": 2.49, "tensor": [[2.38, 0, 0], [0, 2.38, 0], [0, 0, 2.7]]}, {"site": "Te1", "mean": 5.16, "tensor": [[5.15, 0, 0], [0, 5.15, 0], [0, 0, 5.19]]}, {"site": "Te2", "mean": 4.7, "tensor": [[4.49, 0, 0], [0, 4.49, 0], [0, 0, 5.12]]}, {"site": "O1", "mean": -2.15, "tensor": [[-2.19, 0.2, 0.32], [0.2, -1.96, -0.18], [0.23, -0.13, -2.3]]}, {"site": "O2", "mean": -2.21, "tensor": [[-2.48, 0.4, -0.55], [0.4, -2.02, 0.32], [-0.53, 0.31, -2.12]]}]}, "ground_state": {"method": "r²SCAN", "program": "dft", "energy_above_hull_meV_per_atom": 0, "magnetic_order": "none"}, "notes_on_the_results": {"notes": ["The structure's stability wasn't tested in HSE06. In r²SCAN a vibration at Γ is imaginary, at 36i cm⁻¹."]}, "run_times": {"this_property": ["HSE06 single point (20 atoms, 25 k-points): 16 s on 16 vCPUs (AMD EPYC).", "HSE06 DFPT permittivity and Born charges with their ground state (20 atoms, 25 k-points): 5.1 min on 16 vCPUs (AMD EPYC).", "Together these used 86 vCPU-minutes."]}}